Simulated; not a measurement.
{"formula": "Ca(OH)2", "space_group": "P-3m1", "property": "the optical frequencies, with the atoms that move in each", "method": {"name": "lattice dynamics at Γ, starting from the crystal as relaxed in r²SCANh", "program": "our DFT code", "run_in": "r²SCANh", "as_run": ["Our DFT code calculated the vibrations at Γ by perturbation theory in r²SCANh, for the relaxed crystal."], "in_general": "The harmonic frequencies at the zone centre of the primitive cell are calculated in the ground state's own method and magnetic order, for a metal or an insulator. They leave out the longitudinal shift, anharmonicity and the rest of the zone, so they can't show that a crystal is stable. Against 15 or more crystals' measurements, r²SCAN's and HSE06's highest frequency was typically 2 or 3% off, more if soft. Our DFT code gives the force constants, or VASP the forces on displaced atoms, from which our own scripts take them. The scripts impose the crystal's symmetry and the acoustic sum rule, and find the modes."}, "notes": ["Our DFT code calculated the vibrations at Γ by perturbation theory in r²SCANh, for the relaxed crystal."], "values": {"lowest_optical_vibration_at_Γ_in_cm⁻¹": 256, "highest_vibration_at_Γ_without_the_longitudinal_shift_in_cm⁻¹": 3855}, "structure": {"cell": {"a": 3.579, "c": 4.846}, "sites": [["Ca", "1a", 0, 0, 0], ["O", "2d", "1/3", "2/3", 0.2357], ["H", "2d", "1/3", "2/3", 0.4336]], "relaxed_in": "r²SCANh", "starting_structure": "a measured one from the Crystallography Open Database"}, "notes_on_the_results": {"notes": ["Optical vibrations at Γ in cm⁻¹, each with the element that has the largest share of its kinetic energy: 256 (×2, 99% O), 287 (×2, 57% O), 354 (51% O), 357 (×2, 94% H), 372 (94% O), 707 (×2, 99% H), 3836 (94% H), 3855 (94% H). In a polar crystal these are the transverse frequencies.", "Each element's frequency in cm⁻¹, if one of its atoms moved in every primitive cell, all in step, with the other atoms held, as a root mean square over sites and directions: Ca 215, O 598 and H 2202. That leaves out the forces between an atom and its own copies, the nearest 3.6 Å away, so an atom that moved alone could be far faster. The root mean square of all the frequencies at Γ, with the three acoustic ones as zero, is 1447 cm⁻¹."]}, "run_times": {"this_calculation": ["Our DFT code, r²SCANh DFPT Γ-point phonons with their ground state (5 atoms, 240 k-points): 79 s on 16 vCPUs (Intel Xeon)."]}}